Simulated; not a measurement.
{"formula": "LaAgAs2", "space_group": "Fmm2", "property": "Bader charges", "method": {"name": "r²SCAN, with Bader's analysis of the density", "program": "our DFT code", "known_error": "In our tests on over 100 crystals, our DFT code's and VASP's mean charges of an element differed by 0.01 e in the median, and by about 0.3 e at most, in perchlorates, where our DFT code's match a calculation with all the electrons."}, "notes": ["Sites are numbered by element in the order of the structure's list, and are given only where an element's atoms differ by 0.05 e or more.", "A Bader charge is not an oxidation state: in a salt it's usually smaller, and in an alloy it also counts how the atoms share the space.", "Our own script averages the atoms' charges, and gives any maximum of the density on a bond between two like atoms of a non-metal or metalloid to those atoms.", "Electrons between the atoms, as in an electride, count as an atom's unless the density has a maximum there."], "structure": {"cell": {"a": 5.824, "b": 21.588, "c": 5.806}, "sites": [["La", "8c", 0, 0.1154, 0], ["Ag", "8b", 0.25, 0.25, 0.2484], ["As", "8c", 0, 0.1648, 0.4997], ["As", "8d", 0.2145, 0, 0.2692]], "relaxed_in": "r²SCAN", "starting_structure": "a guess, made by putting other elements into another crystal's structure, and relaxing or resizing it with learned potentials"}, "values": {"mean_charges_e": {"La": 1.63, "Ag": 0.01, "As": -0.82}, "charges_of_unlike_sites_e": {"As1": -1.04, "As2": -0.6}, "mean_basin_volumes_Å3": {"La": 21.7, "Ag": 18.4, "As": 25.6}}, "ground_state": {"method": "r²SCAN", "program": "our DFT code", "energy_above_hull_meV_per_atom": 14, "magnetic_order": "none"}, "notes_on_the_results": {"notes": ["The remaining notes are on the crystal's structure and ground state.", "The crystal lies 14 meV per atom above another structure of this formula, one from the Materials Project in space group Pbcm."]}, "run_times": {"this_property": ["Our DFT code, r²SCAN single point with Bader charges (8 atoms, 576 k-points): 93 s on 4 vCPUs (Intel Xeon)."]}}